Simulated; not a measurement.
{"title": "On SnF₄(001), one Sn atom takes 2 acac in exchange for the surface's halide", "sort": "ligand exchange", "process": "A model of a step in thermal atomic layer etching. Materials and reagents are varied systematically, so this pair needn't be a known or workable etch.", "surface": "SnF₄(001). The reacting atom is one of the top Sn atoms, chosen for its low coordination. It starts with 6 F as neighbours, of which 2 F are terminal.", "notation": "Each energy is that of its equation's right side less the left, so it's negative where energy is released. What isn't in square brackets is a gas. acac is acetylacetonate.", "series": [{"series": "On fluorides and fluorinated surfaces, a metal atom takes 2 acac in exchange for the surface's halide", "what_changes": "the surface", "here": "SnF₄(001)"}, {"series": "On SnF₄(001), one Sn atom takes 2 of an anionic ligand in exchange for the surface's halide", "what_changes": "the ligand", "here": "acac"}, {"series": "On SnF₄(001), one Sn atom takes one acac after another", "what_changes": "their number", "here": 2}], "method": {"slab": "The slab was cut from the crystal, at r²SCAN+rVV10's lattice, as a stoichiometric and nonpolar one whose ending the learned potential PET-MAD chose. Both its sides were relaxed in r²SCAN+rVV10 before its lowest atoms were held. For this record DFT relaxed all but the 40 held atoms of the slab's 150 (Sn₃₀F₁₂₀), in a periodic cell of 12.84 by 12.84 Å at 90° (1.65 nm²) that is 30 Å high.", "dft": "Plane-wave PAW DFT in our DFT code, with a cutoff of 570 eV (around which the plane waves fade out), the Γ point alone, Gaussian smearing of 0.02 eV and a dipole correction. Each gas is one molecule in a box, at the same cutoff. Structures were converged on r²SCAN+rVV10's own forces, to 0.03 eV/Å unless a doubt says otherwise, by our optimiser, in which a learned potential only chooses the next point. Each energy is then a single point with a search for lower electronic states, magnetic ones included. The values in HSE06-D3(BJ), rev-vdW-DF2, RPBE and ωB97M-V are such single points on r²SCAN+rVV10's structures, and not those methods' own minima or saddles. RPBE has no dispersion term, so can put a state that dispersion binds, as it does a large adsorbed molecule, far too high.", "search": "Each changed surface was searched with the potential PET-MAD-S 1.6, learned from r²SCAN without spin, with D3(BJ) added, in 144 to 480 relaxations from random starts, short hot dynamics, ligands placed anew and hops of anions. Only forms in which every ligand is whole and bonded to the reacting atom, and no other metal atom has moved by over 1.6 Å, were counted. Those counts include a deeper search, from new starts and with more moves of anions, for the surface with 2 acac on its Sn atom and 2 F fewer and the surface without its Sn atom and 4 F. The vacancy was also searched without the limit on moves, which gained 0.1 eV at most. Molecules' shapes and spins were searched with the learned potential OrbMol-v2. DFT relaxed the lowest one or few of each, and its own lowest is given. A lower form may exist.", "crystal": "The bulk crystal is SnF₄ in the space group I4/mmm, relaxed in r²SCAN+rVV10, with a 6×6×7 mesh of k-points."}, "known_errors": ["This sort missed our check against the temperatures at which chlorosilanes and TiCl₄ begin to etch fluoride powders, which tests only an order. Over 17 cases, the energy of an atom's whole removal from one flat face in r²SCAN+rVV10 put 28 of 38 like pairs (74%) in the measured order, where the mark was 75% and chance gives 50%. Those cases rest on seven slabs, and no other ligand or sort of surface was tested.", "A search with twice the effort and another seed led DFT to a form of one of the changed surfaces over 0.1 eV lower in 11 of 46 repeated cases (by up to 1.33 eV). Those repeats were made without any deeper search. On halides, slabs with 1.5 to 2.1 times the atoms changed 12 cases' energies by 0.076 eV on average (2.1% of their mean size), and by at most 0.22. VASP, on the same structures and where it found the same total moments, changed 26 cases' energies by 0.035 eV on average (1.3% of their mean size), and by at most 0.18. A finer k-mesh changed 24 cases' energies by 0.007 eV on average (0.2% of their mean size), and by at most 0.08.", "With two or more ligands on the atom, one search alone can miss a far lower form. ", "Molecules and crystals passed our check of the changes between like cases, against measured or tabulated enthalpies, which include the vibrations that these energies lack. r²SCAN+rVV10's mean errors, with their shares of the enthalpies' mean size, were 0.17 eV (5%) for 19 sublimations of halides, 0.10 eV (9%) for 13 gaseous dimers and adducts, 0.31 eV (33%) for 9 gas reactions that each exchange two to four F for Cl (half of it from InF₃ alone) and 0.33 eV (35%) for 4 reactions that form gaseous acetylacetonates. In the first two groups its values mostly lie above the enthalpies. On r²SCAN+rVV10's structures the four shares were 4, 8, 50 and 52% in HSE06-D3(BJ); 11, 10, 39 and 46% in rev-vdW-DF2; 43, 42, 41 and 53% in RPBE; 4, 5, 35 and 24% in ωB97M-V.", "Energies are electronic ones, extrapolated to no smearing, with no zero-point, thermal or entropy terms and no spin–orbit coupling. They hold for this slab and coverage, and the slab's size wasn't varied for this case.", "These are differences between minima. No barrier was calculated, nor any decomposition of the ligands, and each gas is the one written molecule, though some would condense or form larger ones."], "values": [{"quantity": "energy to take up the last ligand from its acid", "definition": "[the surface with 1 acac on its Sn atom and 1 F fewer] + Hacac → [the surface with 2 acac on its Sn atom and 2 F fewer] + HF", "eV": {"r²SCAN+rVV10": 0.12, "HSE06-D3(BJ)": 0.17, "rev-vdW-DF2": -0.2, "RPBE": 0.22}, "agreement": "The 3 methods with dispersion disagree on the sign, and span 0.37 eV, at least twice the size of r²SCAN+rVV10's value. RPBE, without dispersion, has the same sign as r²SCAN+rVV10."}, {"quantity": "energy for the atom to leave with its ligands", "definition": "[the surface with 2 acac on its Sn atom and 2 F fewer] → [the surface without its Sn atom and 4 F] + SnF₂(acac)₂", "eV": {"r²SCAN+rVV10": 4.0, "HSE06-D3(BJ)": 3.47, "rev-vdW-DF2": 3.26, "RPBE": 0.81}, "agreement": "The 3 methods with dispersion agree on the sign, and span 0.74 eV, or 19% of r²SCAN+rVV10's value. RPBE, without dispersion, has the same sign as r²SCAN+rVV10."}, {"quantity": "energy for the atom to leave as its plain halide", "definition": "[the starting surface] → [the surface without its Sn atom and 4 F] + SnF₄", "eV": {"r²SCAN+rVV10": 4.56, "HSE06-D3(BJ)": 4.04, "rev-vdW-DF2": 3.28, "RPBE": 1.47, "ωB97M-V": 4.3}, "agreement": "The 4 methods with dispersion agree on the sign, and span 1.28 eV, or 28% of r²SCAN+rVV10's value. RPBE, without dispersion, has the same sign as r²SCAN+rVV10."}, {"quantity": "energy of the whole removal from this site", "definition": "[the starting surface] + 2 Hacac → [the surface without its Sn atom and 4 F] + SnF₂(acac)₂ + 2 HF", "eV": {"r²SCAN+rVV10": 3.51, "HSE06-D3(BJ)": 3.11, "rev-vdW-DF2": 2.52, "RPBE": 1.22, "ωB97M-V": 3.23}, "agreement": "The 4 methods with dispersion agree on the sign, and span 0.99 eV, or 28% of r²SCAN+rVV10's value. RPBE, without dispersion, has the same sign as r²SCAN+rVV10."}, {"quantity": "energy of the whole removal from the bulk crystal", "definition": "[one Sn atom's share of the bulk crystal] + 2 Hacac → SnF₂(acac)₂ + 2 HF", "eV": {"r²SCAN+rVV10": 1.08, "HSE06-D3(BJ)": 0.81, "rev-vdW-DF2": 0.71, "RPBE": 0.04, "ωB97M-V": 0.89}, "agreement": "The 4 methods with dispersion agree on the sign, and span 0.37 eV, or 34% of r²SCAN+rVV10's value. RPBE, without dispersion, has the same sign as r²SCAN+rVV10."}, {"quantity": "energy to take up the last ligand from another reagent", "definition": "[the surface with 1 acac on its Sn atom and 1 F fewer] + Sn(acac)₂ → [the surface with 2 acac on its Sn atom and 2 F fewer] + SnF(acac)", "eV": {"r²SCAN+rVV10": -0.11, "HSE06-D3(BJ)": -0.06, "rev-vdW-DF2": -0.46, "RPBE": -0.35}, "agreement": "The 3 methods with dispersion agree on the sign, and span 0.40 eV, at least twice the size of r²SCAN+rVV10's value. RPBE, without dispersion, has the same sign as r²SCAN+rVV10."}, {"quantity": "energy of the whole removal from this site by that reagent", "definition": "[the starting surface] + 2 Sn(acac)₂ → [the surface without its Sn atom and 4 F] + SnF₂(acac)₂ + 2 SnF(acac)", "eV": {"r²SCAN+rVV10": 3.06, "HSE06-D3(BJ)": 2.65, "rev-vdW-DF2": 1.99, "RPBE": 0.08, "ωB97M-V": 2.93}, "agreement": "The 4 methods with dispersion agree on the sign, and span 1.07 eV, or 35% of r²SCAN+rVV10's value. RPBE, without dispersion, has the same sign as r²SCAN+rVV10."}], "states": {"about": "All of these are r²SCAN+rVV10's, unless a key names another method. An atom's number is its place in the cell, and a bonded neighbour is any atom within about 1.3 times the sum of the covalent radii. A slab's gap and edges are those of the whole thin slab at its k-points, surface states and underside included, so they aren't the material's own. Where a molecule has no bound empty level, its LUMO is a state of its box. The dipole is the whole cell's, and is positive where its positive end is on top. Numbers differ from state to state. Positions are those of the reacting atom, its ligands and their bonded neighbours, or of the atoms around a vacancy, with the vacuum along +z.", "each": [{"state": "the starting surface", "formula": "Sn₃₀F₁₂₀", "bonded_neighbours_Å": {"Sn13": "F79 1.87, F80 1.89, F78 2.03, F83 2.03, F117 2.03, F92 2.03"}, "bonds_that_tie_it_to_the_surface_Å": {"Sn13": [2.03, 2.03, 2.03, 2.03]}, "bader_charges_e": {"Sn13": 2.87}, "gap_eV": {"r²SCAN+rVV10": 4.47, "HSE06-D3(BJ)": 5.94}, "band_edges_from_the_vacuum_eV": {"r²SCAN+rVV10": {"highest_filled": -11.32, "lowest_empty": -6.85}, "HSE06-D3(BJ)": {"highest_filled": -12.55, "lowest_empty": -6.61}}, "dipole_e_Å": 0.0, "positions_Å": "Sn13 6.42 0.00 15.54; F78 7.06 1.93 15.56; F79 6.42 0.00 17.41; F80 6.42 0.00 13.65; F83 8.35 -0.64 15.56; F92 5.78 -1.93 15.56; F117 4.49 0.64 15.56"}, {"state": "the surface with 1 acac on its Sn atom and 1 F fewer", "formula": "Sn₃₀C₅H₇O₂F₁₁₉", "other_starts_relaxed_by_dft_lie_higher_by_eV": [0.04, 0.52], "bonded_neighbours_Å": {"Sn13": "F80 1.91, F116 2.11, F78 2.12, F83 2.12, F79 2.12, O150 2.02, O156 2.08"}, "bonds_that_tie_it_to_the_surface_Å": {"Sn13": [2.11, 2.12, 2.12, 2.12]}, "ligands'_bonds_to_metal_atoms_Å": ["acac: O150–Sn13 2.02, O156–Sn13 2.08"], "rise_from_its_starting_place_Å": 0.28, "bader_charges_e": {"Sn13": 2.79, "O150": -1.2, "O156": -1.22, "sum over the ligands": -0.47}, "gap_eV": {"r²SCAN+rVV10": 1.87, "HSE06-D3(BJ)": 2.65}, "dipole_e_Å": 1.29}, {"state": "the surface with 2 acac on its Sn atom and 2 F fewer", "formula": "Sn₃₀C₁₀H₁₄O₄F₁₁₈", "other_starts_relaxed_by_dft_lie_higher_by_eV": [0.0], "bonded_neighbours_Å": {"Sn13": "O155 2.10, O169 2.10, O149 2.10, O163 2.10, F91 2.22, F78 2.22, F82 2.27, F79 2.27"}, "bonds_that_tie_it_to_the_surface_Å": {"Sn13": [2.22, 2.22, 2.27, 2.27]}, "ligands'_bonds_to_metal_atoms_Å": ["acac: O149–Sn13 2.10, O155–Sn13 2.10", "acac: O163–Sn13 2.10, O169–Sn13 2.10"], "rise_from_its_starting_place_Å": 1.23, "bader_charges_e": {"Sn13": 2.72, "O149": -1.21, "O155": -1.21, "O163": -1.21, "O169": -1.21, "sum over the ligands": -1.07}, "gap_eV": {"r²SCAN+rVV10": 1.13, "HSE06-D3(BJ)": 1.88}, "band_edges_from_the_vacuum_eV": {"r²SCAN+rVV10": {"highest_filled": -6.04, "lowest_empty": -4.91}, "HSE06-D3(BJ)": {"highest_filled": -6.53, "lowest_empty": -4.64}}, "dipole_e_Å": 1.79, "positions_Å": "Sn13 6.42 0.00 16.77; F78 7.02 1.73 15.52; F79 4.67 0.61 15.47; F82 8.18 -0.61 15.47; F91 5.82 -1.73 15.52; O149 8.11 0.85 17.69; C150 8.48 0.58 18.89; C151 9.33 1.63 19.53; C152 8.19 -0.61 19.55; C153 7.68 -1.73 18.90; C154 7.70 -3.07 19.54; O155 7.21 -1.71 17.70; H156 8.83 2.60 19.43; H157 10.26 1.71 18.97; H158 9.54 1.40 20.57; H159 8.55 -0.73 20.56; H160 6.72 -3.54 19.42; H161 7.99 -3.02 20.58; H162 8.41 -3.70 18.99; O163 4.74 -0.86 17.69; C164 4.35 -0.58 18.89; C165 3.50 -1.62 19.52; C166 4.64 0.61 19.55; C167 5.16 1.73 18.90; C168 5.13 3.07 19.53; O169 5.63 1.71 17.70; H170 3.31 -1.41 20.57; H171 3.96 -2.60 19.40; H172 2.55 -1.66 18.98; H173 4.28 0.74 20.56; H174 6.10 3.57 19.39; H175 4.87 3.02 20.58; H176 4.39 3.69 19.01"}, {"state": "Hacac", "formula": "C₅H₈O₂", "bonded_neighbours_Å": {"H1": "O8 1.03"}, "bader_charges_e": {"H1": 0.65, "O8": -1.2}}, {"state": "HF", "formula": "HF", "bonded_neighbours_Å": {"H1": "F2 0.92"}, "bader_charges_e": {"H1": 0.72, "F2": -0.72}}, {"state": "the surface without its Sn atom and 4 F", "formula": "Sn₂₉F₁₁₆", "other_starts_relaxed_by_dft_lie_higher_by_eV": [0.0, 0.07, 0.16], "bonded_neighbours_Å": {"F82": "Sn4 1.90", "F78": "Sn21 1.90", "F77": "Sn10 1.86", "F79": "Sn20 1.90", "Sn21": "F113 1.88, F78 1.90, F114 1.92, F123 2.08, F112 2.10, F143 2.13", "Sn15": "F92 1.86, F93 1.88, F102 2.00, F124 2.01, F91 2.04", "Sn10": "F77 1.86, F70 1.88, F67 2.00, F68 2.01, F69 2.04", "Sn20": "F105 1.89, F79 1.90, F111 2.02, F75 2.03, F99 2.04, F110 2.04"}, "gap_eV": {"r²SCAN+rVV10": 3.42, "HSE06-D3(BJ)": 4.88}, "dipole_e_Å": 0.05, "positions_Å": "Sn10 7.72 16.62 15.20; Sn15 5.11 9.08 15.18; Sn20 5.14 15.41 11.73; Sn21 2.71 14.12 15.61; F77 7.22 15.30 16.40; F78 4.50 13.52 15.63; F79 5.30 15.49 13.62; F82 8.34 12.18 15.63"}, {"state": "SnF₂(acac)₂", "formula": "SnC₁₀H₁₄O₄F₂", "bonded_neighbours_Å": {"Sn1": "F2 1.93, F3 1.93, O10 2.07, O18 2.07, O24 2.07, O4 2.07"}, "bader_charges_e": {"Sn1": 2.72, "F2": -0.74, "F3": -0.74, "O4": -1.23, "O10": -1.23, "O18": -1.23, "O24": -1.23}, "homo_lumo_gap_eV": {"r²SCAN+rVV10": 3.77, "HSE06-D3(BJ)": 4.6}, "positions_Å": "Sn1 9.02 11.02 9.99; F2 10.26 11.49 8.59; F3 7.77 10.56 11.40; O4 7.94 12.75 9.61; C5 8.07 13.86 10.24; C6 7.11 14.92 9.80; C7 9.01 14.13 11.24; C8 9.98 13.26 11.74; C9 10.92 13.73 12.81; O10 10.17 12.05 11.37; H11 7.27 15.86 10.33; H12 6.10 14.57 9.98; H13 7.22 15.08 8.73; H14 8.99 15.13 11.66; H15 10.81 13.09 13.68; H16 10.74 14.77 13.09; H17 11.94 13.62 12.45; O18 7.86 9.99 8.62; C19 8.01 8.77 8.30; C20 7.04 8.28 7.26; C21 8.96 7.89 8.82; C22 9.92 8.17 9.79; C23 10.87 7.10 10.24; O24 10.10 9.30 10.38; H25 6.03 8.44 7.63; H26 7.16 8.89 6.36; H27 7.18 7.23 7.02; H28 8.95 6.88 8.44; H29 10.70 6.16 9.73; H30 11.89 7.44 10.07; H31 10.76 6.96 11.32"}, {"state": "SnF₄", "formula": "SnF₄", "bonded_neighbours_Å": {"Sn1": "F5 1.88, F4 1.88, F2 1.88, F3 1.88"}, "bader_charges_e": {"Sn1": 2.72, "F5": -0.68}}, {"state": "Sn(acac)₂", "formula": "SnC₁₀H₁₄O₄", "bonded_neighbours_Å": {"Sn1": "O8 2.15, O22 2.15, O2 2.26, O16 2.26"}, "bader_charges_e": {"Sn1": 1.45, "O22": -1.25}}, {"state": "SnF(acac)", "formula": "SnC₅H₇O₂F", "bonded_neighbours_Å": {"Sn1": "F2 1.96, O9 2.13, O3 2.13"}, "bader_charges_e": {"Sn1": 1.44, "F2": -0.76, "O9": -1.25}}]}, "run_times": ["r²SCAN+rVV10 relaxation in our DFT code, with the learned potential PET-MAD choosing the steps, 15 runs (145 to 176 atoms): 55 to 365 s each on 16 vCPUs (AMD EPYC, Intel Xeon).", "r²SCAN+rVV10 single point in our DFT code, with a search for lower electronic states, 15 runs (145 to 176 atoms): 74 to 253 s each on 16 vCPUs (AMD EPYC, AMD EPYC 9755, Intel Xeon).", "search for low forms with the learned potential PET-MAD and D3(BJ), 7 runs (145 to 176 atoms): 1,946 to 8,498 s each on 16 vCPUs (AMD EPYC, Intel Xeon).", "search for low forms with the learned potential PET-MAD and D3(BJ) (150 atoms): 3,029 s on 32 vCPUs (AMD EPYC).", "rev-vdW-DF2 single point in our DFT code, with a search for lower electronic states, 5 runs (145 to 176 atoms): 54 to 126 s each on 16 vCPUs (AMD EPYC, Intel Xeon).", "RPBE single point in our DFT code, with a search for lower electronic states, 5 runs (145 to 176 atoms): 41 to 105 s each on 16 vCPUs (AMD EPYC).", "HSE06-D3(BJ) single point in our DFT code, with a search for lower electronic states, 3 runs (145 to 163 atoms): 19 to 20 s each on one H200.", "ωB97M-V single point in our DFT code, with a search for lower electronic states, 3 runs (145 to 163 atoms): 34 to 45 s each on one H200.", "HSE06-D3(BJ) single point in our DFT code, with a search for lower electronic states, 2 runs (145 to 176 atoms): 587 to 653 s each on 16 vCPUs (Intel Xeon, Intel Xeon 6975P-C).", "search for a molecule's low forms with the learned potential OrbMol-v2, 6 runs (2 to 31 atoms): 13 to 932 s each on 8 vCPUs (AMD EPYC).", "r²SCAN+rVV10 relaxation of a molecule in our DFT code, with the learned potential OrbMol-v2 choosing the steps, 6 runs (2 to 31 atoms): 12 to 823 s each on 16 vCPUs (AMD EPYC, Intel Xeon).", "r²SCAN+rVV10 single point of a molecule in our DFT code, with a search for lower electronic states, 4 runs (2 to 16 atoms): 32 to 53 s each on 8 vCPUs (AMD EPYC).", "rev-vdW-DF2 single point of a molecule in our DFT code, with a search for lower electronic states, 4 runs (2 to 16 atoms): 18 to 34 s each on 8 vCPUs (AMD EPYC).", "RPBE single point of a molecule in our DFT code, with a search for lower electronic states, 4 runs (2 to 16 atoms): 9 to 20 s each on 8 vCPUs (AMD EPYC).", "HSE06-D3(BJ) single point of a molecule in our DFT code, with a search for lower electronic states, 4 runs (5 to 29 atoms): 10 to 19 s each on one H200.", "ωB97M-V single point of a molecule in our DFT code, with a search for lower electronic states, 4 runs (5 to 29 atoms): 13 to 29 s each on one H200.", "HSE06-D3(BJ) single point of a molecule in our DFT code, with a search for lower electronic states (2 atoms): 19 s on 8 vCPUs (AMD EPYC).", "ωB97M-V single point of a molecule in our DFT code, with a search for lower electronic states (2 atoms): 66 s on 8 vCPUs (AMD EPYC).", "r²SCAN+rVV10 single point of a molecule in our DFT code, with a search for lower electronic states, 2 runs (29 to 31 atoms): 47 to 85 s each on 16 vCPUs (AMD EPYC).", "rev-vdW-DF2 single point of a molecule in our DFT code, with a search for lower electronic states, 2 runs (29 to 31 atoms): 32 to 39 s each on 16 vCPUs (AMD EPYC).", "RPBE single point of a molecule in our DFT code, with a search for lower electronic states, 2 runs (29 to 31 atoms): 17 to 45 s each on 16 vCPUs (AMD EPYC, Intel Xeon).", "HSE06-D3(BJ) single point of a molecule in our DFT code, with a search for lower electronic states (31 atoms): 86 s on 16 vCPUs (AMD EPYC).", "a run of our DFT code that needed more memory (31 atoms): 185 s on 16 vCPUs (AMD EPYC).", "ωB97M-V single point of a molecule in our DFT code, with a search for lower electronic states (31 atoms): 287 s on 32 vCPUs (Intel Xeon).", "ωB97M-V single point in our DFT code, with a search for lower electronic states (145 atoms): 1,337 s on 16 vCPUs (AMD EPYC).", "r²SCAN+rVV10 single point of the bulk crystal in our DFT code, with a search for lower electronic states (5 atoms): 7 s on 16 vCPUs (AMD EPYC).", "rev-vdW-DF2 single point of the bulk crystal in our DFT code, with a search for lower electronic states (5 atoms): 5 s on 16 vCPUs (AMD EPYC).", "RPBE single point of the bulk crystal in our DFT code, with a search for lower electronic states (5 atoms): 6 s on 16 vCPUs (AMD EPYC).", "HSE06-D3(BJ) single point of the bulk crystal in our DFT code, with a search for lower electronic states (5 atoms): 16 s on one H200.", "ωB97M-V single point of the bulk crystal in our DFT code, with a search for lower electronic states (5 atoms): 18 s on one H100."]}